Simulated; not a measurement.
{"formula": "Ti3Pd5", "space_group": "Cmmm", "property": "altermagnetism and spin splitting", "method": {"name": "r²SCAN", "program": "dft", "known_error": "Its classing of a given order agreed with a second analysis for all 137 antiferromagnets in our tests, so it is as sure as the calculated order and structure."}, "notes": ["The remaining notes are on the crystal's structure and ground state.", "r²SCAN can give a metal moments that are too large, or that the real one lacks, and can choose the wrong order."], "caution": "The crystal's structure or ground state is in some doubt; see the notes after the results.", "structure": {"cell": {"a": 7.734, "b": 8.006, "c": 3.913}, "sites": [["Ti", "2a", 0, 0, 0], ["Ti", "4j", 0, 0.27, 0.5], ["Pd", "2b", 0.5, 0, 0], ["Pd", "4e", 0.25, 0.25, 0], ["Pd", "4h", 0.2368, 0, 0.5]], "relaxed_in": "r²SCAN", "starting_structure": "a calculated one from the Alexandria database"}, "values": {"is_altermagnet": false, "largest_spin_moment_within_a_sphere_μB": 0.57}, "ground_state": {"method": "r²SCAN", "program": "dft", "energy_above_hull_meV_per_atom": 52, "magnetic_order": "antiferromagnetic", "kind_of_order_is_decided_in_this_method": false}, "notes_on_the_results": {"notes": ["In the calculated order, spins are parallel out to 3.68 Å, and opposed in all of the Ti2–Ti2 pairs at 3.88 Å and in none of the Ti1–Ti1 pairs at 3.91 Å. An element's sites are numbered as they come in the structure. The real crystal's pattern can be another.", "It isn't an altermagnet, since a translation takes one spin's atoms to the other's, which makes the two spins' bands the same at every k-point. None of the orders that were searched is one.", "The remaining notes are on the crystal's structure and ground state.", "The crystal lies 52 meV per atom above another structure of this formula, a measured one (COD 1522190) in space group P4/mmm.", "The magnetic order is undecided, since the lowest states are too close to rank with confidence."]}}